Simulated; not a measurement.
{"formula": "KCaBeF5", "space_group": "C2/c", "property": "Bader charges", "method": {"name": "r²SCAN, with Bader's analysis of the density", "program": "our DFT code", "known_error": "In our tests on over 100 crystals, our DFT code's and VASP's mean charges of an element differed by 0.01 e in the median, and by about 0.3 e at most, in perchlorates, where our DFT code's match a calculation with all the electrons."}, "notes": ["Sites are numbered by element in the order of the structure's list, and are given only where an element's atoms differ by 0.05 e or more.", "A Bader charge is not an oxidation state: in a salt it's usually smaller, and in an alloy it also counts how the atoms share the space.", "Our own script averages the atoms' charges, and gives any maximum of the density on a bond between two like atoms of a non-metal or metalloid to those atoms.", "The remaining notes are on the crystal's structure and ground state.", "The gap of a halide in r²SCAN is typically 25 to 35% too narrow, by our tests."], "values": {"mean_charges_e": {"K": 0.9, "Ca": 1.69, "Be": 1.78, "F": -0.87}, "charges_of_unlike_sites_e": {"F1": -0.83, "F2": -0.89, "F3": -0.89}, "mean_basin_volumes_Å3": {"K": 20.4, "Ca": 11.8, "Be": 1.3, "F": 17.3}}, "structure": {"cell": {"a": 7.037, "b": 9.499, "c": 7.9, "beta": 113.31}, "sites": [["K", "4e", 0, 0.3452, 0.25], ["Ca", "4a", 0, 0, 0], ["Be", "4e", 0, 0.6883, 0.25], ["F", "4e", 0, 0.087, 0.25], ["F", "8f", 0.0957, 0.2154, 0.6425], ["F", "8f", 0.1672, 0.4102, 0.8903]], "relaxed_in": "r²SCAN", "starting_structure": "a calculated one from the Alexandria database"}, "ground_state": {"method": "r²SCAN", "program": "our DFT code", "energy_above_hull_meV_per_atom": 64, "magnetic_order": "none"}, "run_times": {"this_property": ["Our DFT code, r²SCAN single point with Bader charges (16 atoms, 160 k-points): 12 s on 16 vCPUs (Intel Xeon)."]}}